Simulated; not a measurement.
{"formula": "NbO2", "space_group": "I4_1/a", "property": "relaxed structure and ground state", "method": {"name": "optB88-vdW", "program": "VASP 6.6.1", "in_general": "The crystal is relaxed with density functional theory in VASP, a plane-wave PAW code, using optB88-vdW, a nonlocal van der Waals functional, with spin. DFT starts from a learned potential's guess (PET-MAD or PET-OMat) where that lies near the starting structure, and from the starting structure too where the guess goes far. A few collinear magnetic orders are tried wherever a moment survives, and the relaxation keeps the starting symmetry unless such an order lowers it. All this is at 0 K, for perfectly ordered crystals, without zero-point energy, spin–orbit coupling or a Hubbard U. VASP gives the energies, forces and stresses, and our own optimiser moves the atoms and the cell, with the stress corrected for the finite cutoff."}, "values": {"volume_Å3_per_atom": 11.91, "density_g_per_cm3": 5.81, "formation_energy_eV_per_atom": -2.817, "band_gap_eV": 0.44, "least_direct_gap_eV": 0.57, "magnetic_order": "none"}, "structure": {"origin_choice": 2, "cell": {"a": 13.753, "c": 6.043}, "sites": [["Nb", "16f", 0.1138, 0.1239, 0.4743], ["Nb", "16f", 0.1251, 0.3837, 0.2215], ["O", "16f", 0.013, 0.3739, -0.013], ["O", "16f", 0.0266, 0.376, 0.5048], ["O", "16f", 0.1249, 0.0238, 0.7481], ["O", "16f", 0.1253, 0.0129, 0.2575]], "relaxed_in": "optB88-vdW", "starting_structure": "a measured one from the Crystallography Open Database", "before_relaxation": {"space_group": "I4_1/a", "origin_choice": 2, "cell": {"a": 13.7, "c": 5.987}, "sites": [["Nb", "16f", 0.118, 0.125, 0.483], ["Nb", "16f", 0.125, 0.383, 0.234], ["O", "16f", 0.014, 0.37, 0.001], ["O", "16f", 0.029, 0.375, 0.501], ["O", "16f", 0.124, 0.03, 0.743], ["O", "16f", 0.132, 0.016, 0.253]]}}, "measured": ["Measured at an unlisted temperature: a = 13.700 Å and c = 5.987 Å (Arkiv foer Kemi 19, 435, 1962; COD 1538349). The relaxed volume is 1.7% larger. In the measured cell, the relaxed fractional coordinates put every atom within 0.11 Å of its measured place."], "notes_on_the_results": {"notes": ["Relaxed NbO₂: space group I4_1/a, 48 atoms in the primitive cell, 11.91 Å³ per atom, 5.81 g/cm³", "Neighbours: Nb1 has 6 O at 1.94 to 2.16 Å and 1 Nb at 2.71 Å [NbO₆ octahedron, uneven bonds, angles 79 to 100°]. Nb2 has 6 O at 1.94 to 2.20 Å and 1 Nb at 2.71 Å [NbO₆ octahedron, uneven bonds, angles 78 to 97°]. O1 has 3 Nb (1 at 2.02, 1 at 2.03 and 1 at 2.10 Å). O2 has 3 Nb (1 at 1.94, 1 at 2.14 and 1 at 2.19 Å). O3 has 3 Nb (1 at 1.94, 1 at 2.16 and 1 at 2.20 Å). O4 has 3 Nb (1 at 2.02, 1 at 2.06 and 1 at 2.07 Å).", "Formation energy: −2.817 eV per atom, from bcc Nb (space group Im-3m) and O₂ molecules.", "Magnetism: no moments. No lower state came from starting with parallel or opposed spins.", "Band gap (optB88-vdW): 0.44 eV, indirect, from a point near k = (0, 0, 0.5) to Γ. The least direct gap is 0.57 eV, at Γ. Here k is in the reciprocal axes of the conventional cell."]}, "run_times": {"this_calculation": ["The learned potential PET-MAD, first guess at the structure, which DFT may not use (48 atoms): 16 s on 4 vCPUs (Intel Xeon).", "VASP, optB88-vdW single point, 5 runs (48 atoms): from 4.7 min (24 k-points, light settings) to 42 min (24 k-points, spin-polarised, light settings) on 32 vCPUs, summing to 71 min.", "The learned potential PET-OMat, finite-difference Hessian to precondition DFT's relaxation (48 atoms): 11 s on 4 vCPUs (Intel Xeon).", "VASP, optB88-vdW relaxation (48 atoms, 24 k-points, 5 steps): 23 min on 32 vCPUs (Intel Xeon).", "VASP, optB88-vdW single point with band energies (48 atoms, 45 k-points, bands at 52 k-points): 39 min on 32 vCPUs (AMD EPYC).", "Together these used 71 vCPU-hours."]}}